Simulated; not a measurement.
{"formula": "Ag2TiGeO5", "space_group": "Cmc2_1", "property": "spin–orbit splittings at the band edges", "method": {"name": "r²SCAN with spin–orbit coupling", "program": "dft", "known_error": "In our tests on 11 semiconductors with no atom heavier than tellurium, r²SCAN's split-off energies were typically 5% under the measured ones (in Carrier and Wei, arXiv:cond-mat/0403409), while its gaps are usually too narrow, and its spin splittings have had only one test against measurement (Sakano et al., arXiv:1205.3005)."}, "notes": ["The bands, and so the gap, were made self-consistent with spin–orbit coupling, with no atom moved.", "Coordinates of k are in the reciprocal axes of the conventional cell.", "The remaining notes are on the crystal's structure and ground state.", "r²SCAN puts Cu's and Ag's filled d levels too high, so such a compound's gap is typically 0.8 to 1.5 eV too narrow, and can close."], "values": {"r²SCAN_gap_without_the_coupling_eV": 1.39, "r²SCAN_gap_with_the_coupling_eV": 1.35, "valence_top_at": "near k = (0.45, 0.99, 0)", "conduction_bottom_at": "Γ", "valence_spin_splitting_meV": 47, "conduction_spin_splitting_meV": 0, "conduction_spin_splitting_coefficient_α_eV_Å": "under 0.05"}, "structure": {"cell": {"a": 3.026, "b": 11.928, "c": 12.451}, "sites": [["Ag", "4a", 0, 0.1108, 0], ["Ag", "4a", 0, 0.174, 0.431], ["Ti", "4a", 0, 0.2313, 0.6923], ["Ge", "4a", 0, 0.4795, 0.2738], ["O", "4a", 0, 0.0478, 0.6963], ["O", "4a", 0, 0.2707, 0.094], ["O", "4a", 0, 0.3169, 0.2937], ["O", "4a", 0, 0.3722, 0.7326], ["O", "4a", 0, 0.4895, 0.9117]], "relaxed_in": "r²SCAN", "starting_structure": "a calculated one from the Alexandria database"}, "ground_state": {"method": "r²SCAN", "program": "dft", "energy_above_hull_meV_per_atom": 78, "magnetic_order": "none"}, "notes_on_the_results": {"notes": ["Without the coupling, neither edge is a threefold level that lies clear of the other bands, so no split-off energy is given.", "Spins at the valence edge: the band's two branches lie 47 meV apart, with their spins along [0 1 0]. The edge is a valley away from the k-points at which time reversal makes them meet, so it has no linear coefficient. Of such points the band comes nearest to the edge at Γ, 31 meV lower, near which its branches part by 2αk, with α of 0.11 eV Å along [1 0 0], 0.06 along [0 1 0], and next to nothing at right angles to both.", "Spins at the conduction edge: the band's two branches lie within 1 meV of each other. Near Γ they have no splitting that is linear in k, or one with a coefficient under 0.05 eV Å. The fit gives about 0.025, which is too small to be resolved here."]}, "run_times": {"this_property": ["r²SCAN+SOC single point with band energies (18 atoms, 48 k-points, with a search for the band edges over many further k-points): 55 s on 16 vCPUs (AMD EPYC)."]}}